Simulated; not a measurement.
{"formula": "Bi2MgSe4", "space_group": "Fd-3m", "property": "Bader charges", "method": {"name": "r²SCAN+rVV10, with Bader's analysis of the density", "program": "our DFT code", "known_error": "In our tests on over 100 crystals, our DFT code's and VASP's mean charges of an element differed by 0.01 e in the median, and by about 0.3 e at most, in perchlorates, where our DFT code's match a calculation with all the electrons."}, "notes": ["A Bader charge is not an oxidation state: in a salt it's usually smaller, and in an alloy it also counts how the atoms share the space.", "Our own script averages the atoms' charges, and gives any maximum of the density on a bond between two like atoms of a non-metal or metalloid to those atoms.", "The values leave out spin–orbit coupling.", "The remaining notes are on the crystal's structure and ground state.", "Without spin–orbit coupling, the gap in r²SCAN+rVV10 of a compound of Pb, Bi or Po can be far wider than the real one, as it is in PbTe and Bi₂Te₃.", "With spin–orbit coupling a gap in r²SCAN+rVV10 is usually too narrow, so it needn't be nearer the real one than the gap without."], "values": {"mean_charges_e": {"Bi": 1.22, "Mg": 1.65, "Se": -1.02}, "mean_basin_volumes_Å3": {"Bi": 23.2, "Mg": 7.3, "Se": 37.9}}, "structure": {"origin_choice": 2, "cell": {"a": 11.796}, "sites": [["Bi", "16c", 0, 0, 0], ["Mg", "8b", 0.375, 0.375, 0.375], ["Se", "32e", 0.2481, 0.2481, 0.2481]], "relaxed_in": "r²SCAN+rVV10", "starting_structure": "a calculated one from the Alexandria database"}, "ground_state": {"method": "r²SCAN+rVV10", "program": "our DFT code", "energy_above_hull_meV_per_atom": 56, "magnetic_order": "none"}, "run_times": {"this_property": ["Our DFT code, r²SCAN+rVV10 single point with Bader charges (14 atoms, 5×5×5 k-mesh): 39 s on 4 vCPUs (Intel Xeon)."]}}